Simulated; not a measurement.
{"material": "A free film of tetragonal (P4₂/nmc) HfO2 with (100) faces, 8 layers of cations thick, at its crystal's own lattice, with 3 × (O replaced by 2 F) on each face of the cell", "series": ["A free film of tetragonal (P4₂/nmc) HfO2 with (100) faces, 8 layers of cations thick, at its crystal's own lattice, with both faces ended alike. What changes is the ending.", "A free film of HfO2 with faces that come from the fluorite cube's {110}, 8 layers of cations thick, at its crystal's own lattice, with 3 × (O replaced by 2 F) on each face of the cell. What changes is the phase and its face.", "A free film of tetragonal (P4₂/nmc) HfO2 with (100) faces, 8 layers of cations thick, at its crystal's own lattice, with n × (O replaced by 2 F) on each face of the cell. What changes is the number n.", "A free film of a compound in the phase tetragonal (P4₂/nmc) with (100) faces, 8 layers of cations thick, at its crystal's own lattice, with 3 × (O replaced by 2 F) on each face of the cell. What changes is the compound."], "method": "Plane-wave PAW DFT in VASP 6.6.1, with static nuclei and a 600 eV cutoff, on a neutral periodic film of Hf16O26F12 with 14 Å of vacuum and a dipole correction. It was cut from the crystal's r²SCAN+rVV10 structure (indexed on a cell of 3.565, 3.565 and 5.157 Å at 90.0°, 90.0° and 90.0°), with a face of 5.157 × 7.131 Å at 90.0°. Energies are on a 2×1 k-mesh that is shifted off Γ. Levels are on a 2×2 one with Γ, which can miss a band's edge, and so are HSE06's energies, as differences from r²SCAN+rVV10's. One-shot HSE06 is HSE06's energy and levels on r²SCAN+rVV10's orbitals, without self-consistency. There is no vibrational energy, substrate or electrode. The learned potential PET-MAD, with an electrostatic term of ours, relaxed 853 arrangements of a face on 2 cuts of the crystal, with the inside held, and then 111 whole films. It also relaxed 6 starts made from the forms that like films take at another thickness or strain, in a smaller cell or in a like compound. With steps from PET-MAD, r²SCAN+rVV10 relaxed 6 structures, and this is the lowest that keeps the phase. The others ended +0.10, -0.14, -0.14, -0.15 and +1.33 eV from it. One that only DFT keeps may have little or no barrier against leaving its phase. No larger cell was searched, and no other phase unless this film or a like one fell into it. Every atom was free, with no symmetry. The other functionals' values are single points on that structure and on its crystal's. By our own marks, a film keeps its phase if at most a twentieth of its middle layers' bonds break, as few are new, and as vectors they lie within 0.3 Å of the crystal's on average, and keep 40% of the differences between their lengths. A bond that moves by over 1.2 Å counts as broken.", "known_errors": ["We have no measured energy for this sort of ending.", "The crystals' ionisation energies in HSE06, one-shot or self-consistent, against 9 from photoemission on oxides and GaN: 7% off on average (our mark is 10%), and 3 are too large in size; the changes between them are 71% off (mark 50%), and 24 of 27 go the right way. This missed our marks.", "A search with twice the effort, from another seed, found a lower form, by over 0.02 J/m², in 3 of 34 films with an ending or moved ions that keep their phase. The largest gain was 0.09 J/m², or 8% of their mean surface energy.", "The records give the forms so found, but a film with no such start may have missed as much.", "In PBEsol, Quantum ESPRESSO's energies for each area differ from VASP's by 1.1% on average, in 82 of our bare films.", "On average over the 348 of our bare HfO2 films that had both, one-shot HSE06 differs from self-consistent HSE06 by 0.3% in the energy for each area, +0.05 eV (+0.6%) in the ionisation energy and +0.13 eV (+2.5%) in the gap.", "Another code, our DFT code, with its own PAW files, puts the polar, antipolar and tetragonal crystals' r²SCAN+rVV10 energies over the monoclinic's within 2.1 meV per cation of VASP's, and within 3.5%."], "doubts": ["It was cut through a plane of cations, which left at least one face grooved or stepped, with its outer plane only partly filled. Its layers here are equal groups of cations in order of their heights as cut, and one may span two planes.", "Some of these results are doubtful; see the notes after them."], "thickness_at_the_crystal's_density_nm": 1.43, "r²SCAN+rVV10_phase": "Of the 96 bonds that its middle has as cut, it has broken 0, and it has made 0 new. As vectors they lie 0.07 Å from the crystal's, and have 93% of the differences between their lengths. The coordination there is 6.6. So it keeps its phase. It is only metastable, as another film that was found lies 0.15 eV a cell (9 meV per cation) lower in r²SCAN+rVV10, at the same lattice. Of the 96 bonds that that one's middle has as cut, it has broken 8, and it has made 0 new. As vectors they lie 0.45 Å from the crystal's, and have 0% of the differences between their lengths. The coordination there is 6.8. So it has left its phase, as it was cut. Of the compound's crystals that we calculated, each turned and strained to fit, the nearest to its middle is tetragonal (P4₂/nmc), with the atoms a root-mean-square 0.23 Å off, and the next is cubic P-43m (the rhombohedral R3m phase before any strain), at 0.28 Å. That is no close fit.", "energies": {"about": "The film's energy over that of its crystal and the gases, for the area of its two faces, so it's their mean. The cell takes up 12 HF and gives off 6 H2O, as free molecules at 0 K.", "surface_energy_J_per_m2": {"r²SCAN+rVV10": -1.058, "r²SCAN": -1.236, "PBEsol": -1.021, "LDA": -1.128, "one-shot HSE06": -1.101}, "the_compound's_usual_phase": "monoclinic (P2₁/c)", "the_film's_energy_over_that_phase's_crystal_and_the_gases_meV_per_cation": {"r²SCAN+rVV10": -175.9, "r²SCAN": -207.1, "PBEsol": -158.1, "LDA": -209.0, "one-shot HSE06": -160.3}, "its_own_crystal's_part_of_that_meV_per_cation": {"r²SCAN+rVV10": 127.8, "r²SCAN": 147.5, "PBEsol": 134.8, "LDA": 114.6, "one-shot HSE06": 155.5}, "coverage": "8.16 × (O replaced by 2 F) per nm²", "energy_of_the_change_from_the_bare_film_eV": {"for": "each (O replaced by 2 F)", "r²SCAN+rVV10": -2.066, "r²SCAN": -1.975, "PBEsol": -1.722, "LDA": -2.004, "one-shot HSE06": -1.742, "methods_agree_on_the_sign": "yes"}}, "r²SCAN+rVV10_stress": {"about": "The film's stress beyond its crystal's, as the mean of its two faces. It's positive where a face would shrink, and x is along the cell's first axis.", "surface_stress_N_per_m": {"xx": 1.12, "yy": -0.96, "xy": -0.01}}, "levels_eV": {"the_top's_vacuum_over_the_bottom's": {"r²SCAN+rVV10": 0.0, "r²SCAN": 0.0, "PBEsol": 0.0, "LDA": 0.0}, "about_the_edges": "Against the vacuum beside each face. The film's own edges are its last filled and first empty levels, wherever in the film they lie. The crystal's edges are those of the bulk, placed by the mean potential at the middle layers' cations, so they leave out surface states and confinement.", "the_film's_own_edges": {"r²SCAN+rVV10": {"top": {"ionisation_energy": 9.65, "electron_affinity": 4.43}, "bottom": {"ionisation_energy": 9.65, "electron_affinity": 4.43}, "gap": 5.22}, "one-shot HSE06": {"top": {"ionisation_energy": 10.37, "electron_affinity": 3.93}, "bottom": {"ionisation_energy": 10.38, "electron_affinity": 3.93}, "gap": 6.44}}, "the_crystal's_edges": {"r²SCAN+rVV10": {"top": {"ionisation_energy": 9.61, "electron_affinity": 4.44}, "bottom": {"ionisation_energy": 9.61, "electron_affinity": 4.44}, "gap": 5.17}, "one-shot HSE06": {"top": {"ionisation_energy": 10.32, "electron_affinity": 3.97}, "bottom": {"ionisation_energy": 10.32, "electron_affinity": 3.98}, "gap": 6.34}}}, "r²SCAN+rVV10_structure": {"about": "Coordinations are Hoppe's effective ones, with their weighted bond lengths. An anion's charge is Bader's, with its hydrogens'. A face's anions are those down to 1.2 Å under its outer layer of cations.", "space_group_within_0.05_A": "Pma2", "its_cut_leaves_two_like_faces": true, "the_crystal": {"coordination": 6.8, "bond_A": 2.143, "bader_charge_e": 2.67, "anions": ["8 O on 4 cations at 2.21 Å, -1.34 e"]}, "layers_of_cations_from_the_top": {"coordination": [6.6, 7.2, 6.5, 6.8, 6.8, 6.5, 7.2, 6.6], "bond_A": [2.092, 2.147, 2.127, 2.147, 2.146, 2.127, 2.147, 2.092], "bader_charge_e": [2.76, 2.72, 2.66, 2.68, 2.68, 2.66, 2.72, 2.76]}, "each_face's_anions_and_any_foreign_ones_inside": {"top": ["1 F on 1 cation at 1.88 Å, -0.66 e", "4 F on 2 cations at 2.12 Å, -0.73 e", "1 F on 3 cations at 2.34 Å, -0.78 e", "1 O on 3 cations at 2.07 Å, -1.26 e", "2 O on 4 cations at 2.18 Å, -1.33 e"], "bottom": ["1 F on 1 cation at 1.88 Å, -0.66 e", "4 F on 2 cations at 2.12 Å, -0.73 e", "1 F on 3 cations at 2.34 Å, -0.78 e", "1 O on 3 cations at 2.07 Å, -1.26 e", "2 O on 4 cations at 2.18 Å, -1.33 e"]}, "cell_A": [[5.157, 0.0, 0.0], [0.0, 7.131, 0.0], [0.0, 0.0, 31.8]], "fractional_positions": {"F": "0.4865 0.0000 0.7797; 0.8244 0.7992 0.7241; 0.8241 0.2012 0.7241; 0.3223 0.2511 0.7154; 0.3225 0.7490 0.7154; 0.6945 0.5002 0.6716; 0.6946 0.0002 0.3285; 0.3227 0.2491 0.2846; 0.3225 0.7510 0.2845; 0.8244 0.7013 0.2759; 0.8247 0.2991 0.2759; 0.4880 0.5000 0.2203", "Hf": "0.5101 0.0001 0.7206; 0.0106 0.2480 0.6676; 0.0107 0.7521 0.6676; 0.4890 0.5001 0.6129; 0.4978 0.0001 0.6115; 0.9917 0.2520 0.5562; 0.9917 0.7482 0.5562; 0.4920 0.0001 0.5004; 0.4920 0.5001 0.4996; 0.9919 0.2482 0.4438; 0.9918 0.7520 0.4438; 0.4980 0.5001 0.3885; 0.4892 0.0001 0.3871; 0.0109 0.2522 0.3324; 0.0109 0.7480 0.3324; 0.5105 0.5001 0.2794", "O": "0.2179 0.0001 0.6681; 0.7233 0.0001 0.6638; 0.1760 0.5000 0.6599; 0.7918 0.2678 0.6129; 0.7919 0.7324 0.6129; 0.2926 0.7570 0.6113; 0.2925 0.2431 0.6113; 0.1963 0.5001 0.5573; 0.6996 0.0002 0.5567; 0.6894 0.5000 0.5553; 0.1918 0.0000 0.5549; 0.7914 0.7501 0.5000; 0.2908 0.2501 0.5000; 0.7914 0.2500 0.5000; 0.2908 0.7501 0.5000; 0.1919 0.5001 0.4451; 0.6895 0.0000 0.4447; 0.6997 0.5002 0.4433; 0.1965 0.0001 0.4427; 0.2927 0.7432 0.3888; 0.2928 0.2570 0.3887; 0.7921 0.2324 0.3871; 0.7920 0.7677 0.3871; 0.1762 0.0001 0.3401; 0.7235 0.5001 0.3362; 0.2181 0.5002 0.3319"}}, "notes_on_the_results": {"doubts": ["It lies on another cut of the crystal than the one that breaks the fewest bonds, on which it ended higher or left its phase. Like films may lie on either cut, and a difference between them can be mainly due to that.", "No barrier towards the lower film was calculated, so this one may only rest on a shoulder on the way there.", "The bare film leaves this phase, so the energy of the change from it includes that, and is only rough. "]}, "run_times": ["a crystal's r²SCAN+rVV10 relaxation in VASP, with steps from PET-MAD, 6 runs (12 atoms): 264 to 519 s each on 8 vCPUs (AMD EPYC).", "a search of the faces with the learned potential PET-MAD, 6 runs (48 to 54 atoms): 226 to 568 s each on 16 vCPUs (AMD EPYC, Intel Xeon).", "a film's r²SCAN+rVV10 relaxation in VASP, with steps from PET-MAD, 14 runs (48 to 54 atoms): 382 to 2,227 s each on 16 vCPUs (AMD EPYC, Intel Xeon).", "relaxations with the learned potential PET-MAD, 6 runs (48 to 54 atoms): 40 to 108 s each on 8 vCPUs (AMD EPYC, Intel Xeon).", "a film's single points in VASP, in r²SCAN+rVV10, r²SCAN, PBEsol and the LDA, with Bader's charges by critic2, 2 runs (48 to 54 atoms): 581 to 603 s each on 16 vCPUs (AMD EPYC, Intel Xeon).", "a film's one-shot HSE06 single point in VASP, after one in r²SCAN+rVV10, 2 runs (48 to 54 atoms): 631 to 1,801 s each on 16 vCPUs (AMD EPYC).", "a crystal's single points in VASP, in r²SCAN+rVV10, r²SCAN, PBEsol and the LDA, with Bader's charges by critic2, 2 runs (12 atoms): 150 to 288 s each on 8 vCPUs (AMD EPYC).", "a crystal's one-shot HSE06 single point in VASP, after one in r²SCAN+rVV10, 3 runs (12 atoms): 135 to 212 s each on 8 vCPUs (AMD EPYC).", "a crystal's r²SCAN+rVV10 relaxation in VASP, with steps from PET-MAD, 3 runs (12 to 24 atoms): 415 to 482 s each on 16 vCPUs (AMD EPYC).", "a crystal's single points in VASP, in r²SCAN+rVV10, r²SCAN, PBEsol and the LDA, with Bader's charges by critic2 (12 atoms): 176 s on 16 vCPUs (AMD EPYC).", "a film's HSE06 single point in VASP, after one in r²SCAN+rVV10 (48 atoms): 2,950 s on 32 vCPUs (AMD EPYC).", "a crystal's HSE06 single point in VASP, after one in r²SCAN+rVV10 (12 atoms): 969 s on 32 vCPUs (AMD EPYC).", "a molecule's r²SCAN+rVV10 relaxation in VASP, and its single points in the other functionals, 2 runs (2 to 3 atoms): 457 to 496 s each on 16 vCPUs (AMD EPYC)."]}